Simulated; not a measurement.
{"formula": "Pu2Mo3Si4", "space_group": "P2_1/c", "property": "Bader charges", "method": {"name": "r²SCAN, with Bader's analysis of the density", "program": "our DFT code", "known_error": "In our tests on over 100 crystals, our DFT code's and VASP's mean charges of an element differed by 0.01 e in the median, and by about 0.3 e at most, in perchlorates, where our DFT code's match a calculation with all the electrons."}, "notes": ["Sites are numbered by element in the order of the structure's list, and are given only where an element's atoms differ by 0.05 e or more.", "A Bader charge is not an oxidation state: in a salt it's usually smaller, and in an alloy it also counts how the atoms share the space.", "Our own script averages the atoms' charges, and gives any maximum of the density on a bond between two like atoms of a non-metal or metalloid to those atoms.", "Electrons between the atoms, as in an electride, count as an atom's unless the density has a maximum there.", "The values leave out spin–orbit coupling.", "The remaining notes are on the crystal's structure and ground state.", "A partly filled 5f shell has several states in r²SCAN, and a calculation can end in one that is up to 0.1 eV per atom above the lowest, with another gap and another ranking of the magnetic orders. In our tests, r²SCAN's volumes for metals with moments on plutonium ran from 6% too small to 10% too large.", "The ground state's moments on plutonium are the spins alone, without the orbital moments that spin–orbit coupling brings. The real moments on plutonium, and their order, may be quite different, and in many such metals they vanish.", "DFT can miss strong correlation in the 5f bands of plutonium, so the real states at the Fermi level may be quite different.", "r²SCAN can give a metal moments that are too large, or that the real one lacks, and can choose the wrong order."], "values": {"mean_charges_e": {"Pu": 1.12, "Mo": 0.27, "Si": -0.76}, "charges_of_unlike_sites_e": {"Mo1": 0.36, "Mo2": 0.23, "Si1": -0.71, "Si2": -0.82}, "mean_basin_volumes_Å3": {"Pu": 19.1, "Mo": 16.2, "Si": 16.3}}, "structure": {"cell": {"a": 6.892, "b": 6.907, "c": 6.772, "beta": 109.29}, "sites": [["Pu", "4e", 0.3127, 0.1649, 0.439], ["Mo", "2a", 0, 0, 0], ["Mo", "4e", 0.247, 0.6664, 0.2498], ["Si", "4e", -0.002, 0.1308, 0.6293], ["Si", "4e", 0.4102, 0.5455, 0.6276]], "relaxed_in": "r²SCAN", "starting_structure": "a calculated one from the Materials Project"}, "ground_state": {"method": "r²SCAN", "program": "our DFT code", "energy_above_hull_meV_per_atom": 0, "magnetic_order": "ferromagnetic"}, "run_times": {"this_property": ["Our DFT code, r²SCAN single point with Bader charges (18 atoms, 320 k-points, spin-polarised): 3.1 min on 16 vCPUs (AMD EPYC)."]}}